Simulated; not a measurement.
{"formula": "LaPdCuGa2", "space_group": "P4/nmm", "property": "orbital make-up of the electronic states", "method": {"name": "r²SCAN, with Löwdin's projections of the states", "program": "our DFT code", "known_error": "In our tests on 61 crystals, our DFT code and VASP agreed within 0.05 eV on a centre and 1 point on a share nine times in ten, but another choice of orbitals often changes a share by 10 to 60% of itself, and typically moves a centre by 0.1 eV, or by 0.3 for an early metal's d and 0.7 for a metal's p."}, "notes": ["Our DFT code projects the states on free atoms' orbitals, made orthogonal by Löwdin's method, and our own script averages over energy, so counts and shares are approximate.", "A shell's centre is the mean energy of the middle 80% of its filled states, over all its element's atoms, and its marks are the means around their 10% and 90% points. Its count includes its share of the bonds, so a formally empty shell has one too.", "Energies are from the Fermi level, and states are counted down to −12 eV, or −17 for La 5d, Ga 4s and Ga 4p. A shell may have gaps between its marks, so its centre is a mean and needn't be a level. Weight in a distant band can pull a mark far out, and the centre too.", "Densities of states are of both spins, and are converged to about 5%, except beside narrow peaks and in dips. Those at the Fermi level are averaged over about 0.1 eV, so beside a steep edge they take in its tail.", "The rest of the states lies in shells that aren't named, such as most elements' outer s, or in no orbital, as between the atoms. Most metals' empty p shells aren't projected on, so their neighbours' counts and shares take in part of that weight.", "The d shell of La is wide enough to take in part of the neighbours' states, so its weight in the filled states and at the Fermi level can be too high.", "The f shell of La is empty in the free atom, so its count is mixed in from other states, and its weight in the filled states and at the Fermi level depends much on the projection."], "values": {"filled_shells": {"La 5d": {"electrons_per_atom": 2.1, "centre_eV": -2.36, "lower_mark_eV": -6.7, "upper_mark_eV": -0.2}, "La 4f": {"electrons_per_atom": 0.2, "centre_eV": -1.74, "lower_mark_eV": -4.6, "upper_mark_eV": -0.2}, "Pd 4d": {"electrons_per_atom": 9.2, "centre_eV": -3.5, "lower_mark_eV": -4.7, "upper_mark_eV": -2.3}, "Cu 3d": {"electrons_per_atom": 9.7, "centre_eV": -3.18, "lower_mark_eV": -3.9, "upper_mark_eV": -2.5}, "Ga 4s": {"electrons_per_atom": 1.2, "centre_eV": -6.41, "lower_mark_eV": -8.3, "upper_mark_eV": -1.6}, "Ga 4p": {"electrons_per_atom": 2.2, "centre_eV": -2.48, "lower_mark_eV": -5.6, "upper_mark_eV": -0.3}}, "states_at_the_fermi_level_per_eV_per_atom": 0.66, "mean_states_per_eV_per_atom_in_ranges_from_the_fermi_level": {"−1.5 to 0 eV": 0.53, "−0.3 to 0 eV": 0.73, "0 to 0.3 eV": 0.55, "0 to 1.5 eV": 0.44}, "shares_at_the_fermi_level_percent": {"Ga 4p": 43, "La 5d": 32, "Pd 4d": 7, "Cu 3d": 5, "La 4f": 3, "Ga 4s": 3, "the rest": 6}, "states_at_the_fermi_level_per_eV_per_atom_of_its_element": {"La 5d": 1.06, "La 4f": 0.099, "Pd 4d": 0.24, "Cu 3d": 0.16, "Ga 4s": 0.049, "Ga 4p": 0.71}}, "structure": {"origin_choice": 2, "cell": {"a": 4.36, "c": 10.032}, "sites": [["La", "2c", 0.25, 0.25, 0.2442], ["Pd", "2c", 0.25, 0.25, 0.6314], ["Cu", "2a", 0.75, 0.25, 0], ["Ga", "2b", 0.75, 0.25, 0.5], ["Ga", "2c", 0.25, 0.25, 0.8819]], "relaxed_in": "r²SCAN", "starting_structure": "a calculated one, made by putting other elements into a structure from the Materials Project or the Crystallography Open Database and relaxing it with the learned potential PET-OMat"}, "ground_state": {"method": "r²SCAN", "program": "our DFT code", "energy_above_hull_meV_per_atom": 17, "magnetic_order": "none"}, "notes_on_the_results": {"notes": ["Within 1.5 eV of the Fermi level the density of states, per eV and atom and averaged over about 0.1 eV, is highest (0.75) at −0.15 eV. It stays above half of that from −1.33 to +1.08 eV. Within 1.5 eV of the Fermi level it is lowest (0.34) at the upper end of that range."]}, "run_times": {"this_property": ["Our DFT code, r²SCAN single point with density of states (10 atoms, 256 k-points, 1,575-point k-mesh for the density of states): 20 s on 16 vCPUs (AMD EPYC)."]}}